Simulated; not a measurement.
{"material": "SnS₂ on Bi₂Se₃", "family": "stacked monolayers of unlike semiconductors", "design": {"first": "Bi2Se3", "second": "SnS2"}, "what": "The band offsets of one monolayer on another. The barrier for an electron is the second sheet's conduction edge less the first's, and for a hole the first's valence edge less the second's. Where a sheet's two faces are of different elements, the one named last faces the other sheet. A polar sheet's free structure may be given either way up. No sheet's stability was tested. Structures are Cartesian, in Å.", "method": "The programs are VASP 6.6.1 (our patched build r9) and our DFT code, both without spin polarisation. Each free sheet is relaxed in r²SCAN+rVV10 in VASP, within its structure type, after a rough relaxation in PBEsol. Its band edges against the vacuum are from HSE06 in VASP, plus a shift by spin–orbit coupling. Its r²SCAN edges, which are given for comparison, are also VASP's, without the coupling. For Bi₂Se₃, the spin–orbit shift is the difference between HSE06's bands with and without the coupling, in our DFT code. That sheet's bands are then interpolated onto a finer k-mesh, with the help of r²SCAN's bands with the coupling, also from our DFT code. For SnS₂, the spin–orbit shift is from r²SCAN in VASP. A slightly strained common cell gives the spacing, the binding and the dipole that joining makes, which is added to the offsets. The stack is relaxed in r²SCAN+rVV10 in VASP, with no dipole correction. Its binding and dipole are from single points in r²SCAN+rVV10 in our DFT code, with a dipole correction and without spin–orbit coupling. The common cell stands for a twisted or incommensurate stack, on which the spacing and binding depend. The sheets' mixing of states and screening of each other are left out, as are excitons, and an alloy is one ordered cell. The check against measurements used only VASP, with spin–orbit shifts from r²SCAN, so the steps in our DFT code are untested against measurement.", "check_against_measurements": {"summary": "No barrier for electrons was scored against a measurement in this family. Five between dichalcogenides of Mo, W or Pt were missed by 0.07 eV on average (Baranowski 2017, Li 2021, Catanzaro 2023, Zhao 2024, Zhang 2025). The one that was found for another sheet, from MoS₂ into BN, is converted from two measurements for holes that disagree (Xing 2020, Huberich 2026), and the calculation is 1.3 eV under their mean. The barrier for holes failed its check, mostly through doubtful measurements that it missed by up to 2.8 eV, as from WSe₂ into SnS₂ (Zribi 2019). It was 0.4 to 0.5 eV too small into BN from three dichalcogenides (Ulstrup 2019, Sushko 2020, Magorrian 2022), and 0.4 too large from MoSe₂ into PbI₂ (Xiao 2020). From WS₂ into GaS it is 0.97 eV, against 0.58 for stoichiometric GaS and 0.92 for a sulphur-poor film (Lu 2021). The least change below is a guess from those misses. No binding energy was checked.", "properties": {"barrier for electrons": {"bar": "unchecked", "least_change_taken_as_resolved": "0.6 eV"}}, "failed": {"barrier for holes": "an error in a change of 1.12 eV, against a bar of 0.35 and 1.07 for predicting no change, mostly through three doubtful measurements among nine"}}, "caution": "Some of these results are doubtful; see the notes after them.", "first": {"name": "Bi2Se3", "formula": "Bi2Se3", "structure_type": "five planes, like Bi₂Te₃", "edges_against_the_facing_vacuum_eV": {"r2SCAN": {"valence": -6.202, "conduction": -4.97}, "HSE06": {"valence": -6.421, "conduction": -4.964}, "HSE06_with_spin_orbit_shift": {"valence": -6.317, "conduction": -5.525}}, "edges_in_this_cell's_zone": ["0.41 Å⁻¹ from Γ", "Γ"], "gap_eV": 0.792, "least_direct_gap_eV": 1.094, "vacuum_rise_from_far_to_facing_side_eV": -0.0, "before_relaxing": {"symbols": ["Se", "Bi", "Se", "Bi", "Se"], "cell": [[4.23, 0.0, 0.0], [-2.115, 3.663287, 0.0], [0.0, 0.0, 19.64]], "positions": [[0.0, 0.0, 7.0], [0.0, 2.442192, 8.41], [2.115, 1.221096, 9.82], [0.0, 0.0, 11.23], [0.0, 2.442192, 12.64]]}, "relaxed": {"symbols": ["Se", "Bi", "Se", "Bi", "Se"], "cell": [[4.131116, 0.0, 0.0], [-2.065558, 3.577652, 0.0], [0.0, 0.0, 21.00581]], "positions": [[0.0, 0.0, 7.0], [0.0, 2.385101, 8.558279], [2.065558, 1.192551, 10.502905], [-0.0, 0.0, 12.447531], [0.0, 2.385101, 14.00581]]}}, "second": {"name": "SnS2", "formula": "SnS2", "structure_type": "octahedra, like CdI₂", "edges_against_the_facing_vacuum_eV": {"r2SCAN": {"valence": -7.094, "conduction": -5.125}, "HSE06": {"valence": -7.396, "conduction": -4.936}, "HSE06_with_spin_orbit_shift": {"valence": -7.391, "conduction": -4.934}}, "edges_in_this_cell's_zone": ["0.28 Å⁻¹ from Γ", "M"], "gap_eV": 2.457, "least_direct_gap_eV": 2.74, "vacuum_rise_from_far_to_facing_side_eV": 0.0, "before_relaxing": {"symbols": ["S", "Sn", "S"], "cell": [[3.4892, 0.0, 0.0], [-1.7446, 3.021736, 0.0], [0.0, 0.0, 16.753491]], "positions": [[-0.0, 2.014491, 7.0], [0.0, 0.0, 8.376745], [1.7446, 1.007245, 9.753491]]}, "relaxed": {"symbols": ["S", "Sn", "S"], "cell": [[3.656027, 0.0, 0.0], [-1.828014, 3.166213, 0.0], [0.0, 0.0, 16.933342]], "positions": [[-0.0, 2.110808, 7.0], [-0.0, 0.0, 8.466671], [1.828014, 1.055404, 9.933342]]}}, "alignment": "type I, with both carriers lowest in Bi₂Se₃", "barriers_from_first_into_second_eV": {"electron": 0.592, "hole": 1.073}, "stack": {"principal_strains": [[0.011, 0.011], [-0.0107, -0.0107]], "spacing_A": 3.421, "rigid_binding_meV_per_A2": 12.41, "rise_of_second_sheet_by_the_dipole_eV": 0.001, "before_relaxing": {"symbols": ["Se", "Bi", "Se", "Bi", "Se", "Se", "Bi", "Se", "Bi", "Se", "Se", "Bi", "Se", "Bi", "Se", "S", "Sn", "S", "S", "Sn", "S", "S", "Sn", "S", "S", "Sn", "S"], "cell": [[7.234104, 0.0, 0.0], [-3.617053, 6.264917, 0.0], [0.0, 0.0, 27.278152]], "positions": [[-0.0, 4.176611, 7.0], [2.411368, 4.176611, 8.558279], [1.205684, 2.088306, 10.502905], [-0.0, 4.176611, 12.447531], [2.411368, 4.176611, 14.00581], [0.0, 0.0, 7.0], [2.411368, 0.0, 8.558279], [-2.411368, 4.176611, 10.502905], [0.0, 0.0, 12.447531], [2.411368, 0.0, 14.00581], [3.617052, 2.088306, 7.0], [-1.205685, 2.088306, 8.558279], [4.822737, 0.0, 10.502905], [3.617052, 2.088306, 12.447531], [-1.205685, 2.088306, 14.00581], [0.309999, 2.258306, 20.278152], [-1.498526, 3.302458, 18.811481], [5.735578, 1.214152, 17.34481], [3.927051, 2.258306, 20.278152], [2.118526, 3.302458, 18.811481], [2.118525, 1.214152, 17.34481], [-1.498527, 5.390764, 20.278152], [0.31, 0.17, 18.811481], [3.927051, 4.346611, 17.34481], [2.118525, 5.390764, 20.278152], [3.927052, 0.17, 18.811481], [0.309999, 4.346611, 17.34481]]}, "relaxed": {"symbols": ["Se", "Bi", "Se", "Bi", "Se", "Se", "Bi", "Se", "Bi", "Se", "Se", "Bi", "Se", "Bi", "Se", "S", "Sn", "S", "S", "Sn", "S", "S", "Sn", "S", "S", "Sn", "S"], "cell": [[7.234104, 0.0, 0.0], [-3.617053, 6.264917, 0.0], [0.0, 0.0, 27.34287]], "positions": [[0.000396, 4.177411, 7.0], [2.410847, 4.17799, 8.539961], [1.20911, 2.086287, 10.475015], [0.000911, 4.178293, 12.413467], [2.403506, 4.176278, 13.960529], [-4.5e-05, 0.000991, 7.000945], [2.41195, 0.001879, 8.540299], [-2.415053, 4.17658, 10.477304], [0.001004, -0.00131, 12.413137], [2.414437, -0.011172, 13.955276], [3.617063, 2.089134, 7.000596], [6.028664, 2.088005, 8.539847], [4.823527, 0.005526, 10.474335], [3.615885, 2.091059, 12.411793], [6.034393, 2.102886, 13.947961], [0.307299, 2.259542, 20.341377], [-1.497682, 3.301649, 18.858356], [5.730409, 1.199432, 17.384147], [3.927949, 2.258882, 20.340902], [2.118667, 3.302982, 18.856749], [2.113043, 1.224301, 17.377493], [-1.495676, 5.39305, 20.34287], [0.310799, 0.168253, 18.863307], [3.936398, 4.345989, 17.373134], [2.119377, 5.382532, 20.342292], [3.925576, 0.167603, 18.860833], [0.305964, 4.345114, 17.36863]]}}, "notes_on_the_results": {"warnings": ["One barrier is too near zero for this method to settle the type of alignment."]}, "run_times": ["HSE06 bands of a free sheet in our DFT code, on 12×12 k-points (5 atoms): 28 s on 16 vCPUs (Intel Xeon).", "HSE06 bands of a free sheet with spin–orbit coupling in our DFT code, on 12×12 k-points (5 atoms): 960 s on 16 vCPUs (Intel Xeon).", "r²SCAN bands of a free sheet with spin–orbit coupling in our DFT code, on 24×24 k-points (5 atoms): 79 s on 16 vCPUs (Intel Xeon).", "single point in r²SCAN+rVV10, in our DFT code, 3 runs (12 to 27 atoms): 13 to 19 s each on 8 vCPUs (AMD EPYC, Intel Xeon)."]}